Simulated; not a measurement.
{"series": "Scattering at RhSi(010), with roughness on the atoms' scale", "what_changes": "the roughness", "about": "These values are gathered from the members' own records, and the series may have further members that aren't given here. A pair of members is compared in the methods that have both. The methods disagree on it if two put it in opposite orders, each by more than any stated margin, and it's otherwise too close to tell if one is within that margin. Signs are counted likewise. A percentage is null where the mean size is within the margin. Agreement between methods doesn't show that they're right.", "quantities": [{"quantity": "drift_lost", "methods_and_checks": ["Plane-wave PAW DFT in the DFT code gave the probabilities with which the face reflects each Bloch state at the Fermi level of a half-infinite crystal into each other one. Boltzmann's equation then gave what that costs a current along the face, with the crystal's own band velocities and one mean free path for all states. Nothing is fitted. Structures were relaxed in r²SCAN (with rVV10 under a sheet), in cells about 1 nm wide, but for steps and ordered layers. A learned potential first relaxed any defects and roughness, and annealed or melted any cover that was laid at random, which may have ordered. All methods share those structures. Faces and their endings were chosen by their geometry, and not by their energies. drift_lost is 0 for a face that keeps every electron's velocity along it, and 1 for a diffuse one, and it passes 1 where electrons are turned back. One minus it is the specularity that gives a thick film the same resistivity under Fuchs' boundary condition on this crystal's own Fermi surface. That isn't the one that the free-electron formula would fit, nor the share that keeps its wavevector. The added resistivity times the thickness is for one such face on a film that is much thicker than the mean free path, and doesn't depend on that path. Both are means over the current's directions in the face, unless one is named. A point defect's cross-section is the rise in drift_lost over the flat bare face's, times the area for each defect. The atoms are frozen. Left out are roughness on scales beyond the cell, any conduction by surface states or by a covering layer itself, collisions while an electron lingers at the face, and a thin film's own quantised bands. This method missed its lab check. The main method differed from 14 measured rises in resistivity of thin single-crystal films, of 6 elemental metals, by a factor of 1.8 on average (all too low), with a guessed roughness or cover and the other face diffuse. In the one magnet it was over fourfold too low. It differed from 12 measured effects of covering or roughening a face by a factor of 2.0 on average, and on differences between one metal's covers did hardly better than predicting none. Nearly all of those measurements are from one laboratory. No compound has a firm check. Earlier calculations of scattering at faces missed too. For adsorbates in eight small cells, a cutoff of 570 eV, a thicker slab and a denser self-consistent mesh each moved drift_lost by at most 1.5%, four times the summed k-points by at most 3% (but one bare face's by 7%), and a deeper and finer relaxation by at most 6%. Cells 1.5 times as wide moved it by at most 3% for four rough faces and by +13% for an oxidised one, and raised four lone adsorbates' cross-sections by 0 to 23%. A smearing of 0.2 eV can itself change a face's reflections. Quantum wave packets, in tight-binding models fitted to DFT, were run on wide unrelaxed films 4 to 10 nm thick, with a lifetime of 15 fs. Their rise over the bulk's resistivity was the following multiple of this model's for the same finite film: 1.07 to 1.4 for rough Cu(111) and Cu(100), 1.4 to 1.6 for rough Rh(111), 1.6 to 2.4 for rough Mo(100), 0.8 to 0.9 for flat Cu(111), 1.2 to 1.3 for flat Rh(111), and 1.6 to 1.9 for flat Mo(100). On flat Cu(100) they gave a rise of 2 to 4%, where this model gives under 0.5%."], "members": [{"member": "flat and bare", "r²SCAN": 0.73, "PBEsol": 0.733, "LAK": 0.698}, {"member": "half of a further layer, on random sites", "note": "A whole layer of the conductor is 1.54 Å thick.", "r²SCAN": 0.821, "PBEsol": 0.831, "LAK": 0.797}, {"member": "half of a further layer, as a strip between two straight steps", "note": "A whole layer of the conductor is 1.54 Å thick. Its steps are about 12.8 Å apart.", "r²SCAN": 0.808, "PBEsol": 0.854, "LAK": 0.857}], "agreement": {"margin": 0.02, "all methods": {"on_each_member's_sign": {"agree": 3, "disagree": 0}, "on_each_pair's_order": {"agree": 2, "disagree": 0, "too_close_to_tell": 1}}, "PBEsol against r²SCAN": {"on_each_member's_sign": {"agree": 3, "disagree": 0}, "on_each_pair's_order": {"agree": 2, "disagree": 0, "too_close_to_tell": 1}, "mean_difference": 0.0197, "mean_absolute_difference_as_percent_of_the_mean_size": 2.5, "mean_absolute_difference_in_changes_between_members_as_percent_of_their_mean_size": 47.3}, "LAK against r²SCAN": {"on_each_member's_sign": {"agree": 3, "disagree": 0}, "on_each_pair's_order": {"agree": 2, "disagree": 0, "too_close_to_tell": 1}, "mean_difference": -0.00233, "mean_absolute_difference_as_percent_of_the_mean_size": 4.5, "mean_absolute_difference_in_changes_between_members_as_percent_of_their_mean_size": 89.0}}}]}